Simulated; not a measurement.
{"formula": "BaIn2SnBi2", "space_group": "Pmc2_1", "property": "orbital make-up of the electronic states", "method": {"name": "r²SCAN+rVV10, with Löwdin's projections of the states", "program": "our DFT code", "known_error": "In our tests on 61 crystals, our DFT code and VASP agreed within 0.05 eV on a centre and 1 point on a share nine times in ten, but another choice of orbitals often changes a share by 10 to 60% of itself, and typically moves a centre by 0.1 eV, or by 0.3 for an early metal's d and 0.7 for a metal's p."}, "notes": ["Our DFT code projects the states on free atoms' orbitals, made orthogonal by Löwdin's method, and our own script averages over energy, so counts and shares are approximate.", "A shell's centre is the mean energy of the middle 80% of its filled states, over all its element's atoms, and its marks are the means around their 10% and 90% points. Its count includes its share of the bonds, so a formally empty shell has one too.", "Energies are from the Fermi level, and states are counted down to −17 eV. A shell may have gaps between its marks, so its centre is a mean and needn't be a level. Weight in a distant band can pull a mark far out, and the centre too.", "Densities of states are of both spins, and are converged to about 5%, except beside narrow peaks and in dips. Those at the Fermi level are averaged over about 0.1 eV, so beside a steep edge they take in its tail.", "The rest of the states lies in shells that aren't named, such as most elements' outer s, or in no orbital, as between the atoms. Most metals' empty p shells aren't projected on, so their neighbours' counts and shares take in part of that weight.", "The empty d shell of Ba is projected on for the shares, and not for the counts.", "The d shell of Ba is wide enough to take in part of the neighbours' states, so its weight at the Fermi level can be too high.", "These states are calculated without spin–orbit coupling, which would split Ba 5p, Bi 6p, In 5p and Sn 5p."], "values": {"filled_shells": {"Ba 5p": {"electrons_per_atom": 6.0, "centre_eV": -14.35, "lower_mark_eV": -14.5, "upper_mark_eV": -13.9}, "In 5s": {"electrons_per_atom": 1.6, "centre_eV": -4.67, "lower_mark_eV": -6.9, "upper_mark_eV": -1.2}, "In 5p": {"electrons_per_atom": 1.6, "centre_eV": null, "lower_mark_eV": null, "upper_mark_eV": -0.6}, "Sn 5s": {"electrons_per_atom": 1.7, "centre_eV": -6.99, "lower_mark_eV": -9.3, "upper_mark_eV": -2.3}, "Sn 5p": {"electrons_per_atom": 2.6, "centre_eV": -2.71, "lower_mark_eV": null, "upper_mark_eV": -0.6}, "Bi 6s": {"electrons_per_atom": 1.8, "centre_eV": -10.99, "lower_mark_eV": -11.9, "upper_mark_eV": -5.5}, "Bi 6p": {"electrons_per_atom": 3.5, "centre_eV": -2.86, "lower_mark_eV": -6.5, "upper_mark_eV": -0.9}}, "states_at_the_fermi_level_per_eV_per_atom": 0.39, "mean_states_per_eV_per_atom_in_ranges_from_the_fermi_level": {"−1.5 to 0 eV": 0.44, "−0.3 to 0 eV": 0.31, "0 to 0.3 eV": 0.51, "0 to 1.5 eV": 0.61}, "shares_at_the_fermi_level_percent": {"In 5p": 29, "Bi 6p": 20, "Sn 5p": 19, "Ba 5d": 16, "In 5s": 6, "Bi 6s": 4, "Sn 5s": 3, "the rest": 4}, "states_at_the_fermi_level_per_eV_per_atom_of_its_element": {"Ba 5d": 0.36, "In 5s": 0.068, "In 5p": 0.34, "Sn 5s": 0.067, "Sn 5p": 0.43, "Bi 6s": 0.043, "Bi 6p": 0.23}}, "structure": {"cell": {"a": 5.052, "b": 9.857, "c": 8.081}, "sites": [["Ba", "2a", 0, 0.0925, 0], ["In", "2a", 0, 0.3346, 0.3234], ["In", "2b", 0.5, 0.4176, 0.0427], ["Sn", "2b", 0.5, 0.182, 0.6893], ["Bi", "2a", 0, 0.3685, 0.693], ["Bi", "2b", 0.5, 0.1326, 0.3105]], "relaxed_in": "r²SCAN+rVV10", "starting_structure": "a calculated one from the Alexandria database"}, "ground_state": {"method": "r²SCAN+rVV10", "program": "our DFT code", "energy_above_hull_meV_per_atom": 154, "magnetic_order": "none"}, "notes_on_the_results": {"notes": ["Part of In 5p lies far down, among the s bands, which pull its lower mark down to −10.4 eV, and can pull its centre too, which comes out at −3.31 eV, so neither is given as a value.", "Part of Sn 5p lies far down, among the s bands, which pull its lower mark down to −8.0 eV, so that isn't given as a value.", "Within 1.5 eV of the Fermi level the density of states, per eV and atom and averaged over about 0.1 eV, is highest (0.76) at +0.90 eV. Within 1.5 eV of the Fermi level it is lowest (0.29) at −0.15 eV."]}, "run_times": {"this_property": ["Our DFT code, r²SCAN+rVV10 single point with density of states, 2 runs (12 atoms, 140 k-points, 728-point k-mesh for the density of states): 1.7 to 2.2 min each on 16 vCPUs (Intel Xeon).", "Of these, the runs added for the analysis of the shells (methods run: r²SCAN+rVV10) used 27 vCPU-minutes.", "Of these, the runs added for the analysis of the Fermi level (methods run: r²SCAN+rVV10) used 35 vCPU-minutes.", "A calculation may also rest on runs that weren't added for it."]}}